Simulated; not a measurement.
{"formula": "CsNaOsO4", "space_group": "I-4", "property": "Bader charges", "method": {"name": "r²SCAN, with Bader's analysis of the density", "program": "our DFT code", "known_error": "In our tests on over 100 crystals, our DFT code's and VASP's mean charges of an element differed by 0.01 e in the median, and by about 0.3 e at most, in perchlorates, where our DFT code's match a calculation with all the electrons."}, "notes": ["A Bader charge is not an oxidation state: in a salt it's usually smaller, and in an alloy it also counts how the atoms share the space.", "Our own script averages the atoms' charges, and gives any maximum of the density on a bond between two like atoms of a non-metal or metalloid to those atoms.", "The values leave out spin–orbit coupling.", "The remaining notes are on the crystal's structure and ground state.", "The gap in r²SCAN is typically 20 to 30% too narrow, by our tests."], "structure": {"cell": {"a": 6.374, "c": 8.041}, "sites": [["Cs", "2a", 0, 0, 0], ["Na", "2b", 0, 0, 0.5], ["Os", "2c", 0, 0.5, 0.25], ["O", "8g", 0.1153, 0.264, 0.3232]], "relaxed_in": "r²SCAN", "starting_structure": "a calculated one from the Alexandria database"}, "values": {"mean_charges_e": {"Cs": 0.88, "Na": 0.9, "Os": 2.22, "O": -1.0}, "mean_basin_volumes_Å3": {"Cs": 36.4, "Na": 9.8, "Os": 17.9, "O": 19.2}}, "ground_state": {"method": "r²SCAN", "program": "our DFT code", "energy_above_hull_meV_per_atom": 87, "magnetic_order": "none"}, "notes_on_the_results": {"notes": ["The basins leave out 14% of the cell, where the density is under 0.001 electrons per bohr³."]}, "run_times": {"this_property": ["Our DFT code, r²SCAN single point with Bader charges (7 atoms, 6×6×6 k-mesh): 13 s on 4 vCPUs (Intel Xeon)."]}}